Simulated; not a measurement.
{"formula": "C4H4N2O2", "space_group": "Pbca", "property": "refractive index and optical absorption", "method": {"name": "r²SCAN+rVV10 by independent particles, moved to HSE06's gap, without excitons, local fields, phonons or spin–orbit coupling", "program": "dft", "known_error": "In our tests on three crystals of molecules or rare-gas atoms the refractive index was 6 to 9% too high, partly because their relaxed cells are denser than the measured ones."}, "notes": ["Local fields, which are strong in a molecule or a molecular ion, would lower the index most along its bonds, and can halve the birefringence, though they hardly changed a carbonate's.", "The onsets rest on HSE06's gap, which is too narrow in such crystals, and leave out excitons, which lower a real edge and so take back much of that error, or reverse it. In our two tests, that gap lay 0.3 and 0.4 eV above the measured edge of absorption.", "The remaining notes are on the crystal's structure and ground state.", "In a crystal of molecules, the gap in r²SCAN+rVV10 was typically 35 to 45% narrower than by G₀W₀ in our tests."], "values": {"refractive_index_at_long_wavelengths": 1.62, "electronic_permittivity": 2.64, "refractive_index_at_589_nm": 1.64, "refractive_index_at_589_nm_by_polarisation": {"along a": 1.57, "along b": 1.79, "along c": 1.56}, "birefringence_at_long_wavelengths": 0.221, "birefringence_at_589_nm": 0.232, "abbe_number": 57, "onset_of_direct_absorption_at_1_per_μm_eV": 6.71, "onset_above_band_gap_eV": 0.46, "onset_of_direct_absorption_at_10_per_μm_eV": 7.6, "direct_absorption_at_589_nm_per_μm": 0, "efficiency_of_an_ideal_solar_cell_0.5_μm_thick_by_direct_absorption_percent": 0.0}, "structure": {"cell": {"a": 6.164, "b": 10.707, "c": 6.981}, "sites": [["C", "8c", 0.0984, 0.0119, 0.0671], ["C", "8c", 0.2017, 0.6089, 0.6082], ["H", "8c", 0.0935, 0.1531, 0.2352], ["H", "8c", 0.2186, 0.0681, 0.9901], ["O", "8c", 0.0317, 0.0687, 0.2373], ["N", "8c", 0.2207, 0.2034, 0.6464]], "relaxed_in": "r²SCAN+rVV10", "starting_structure": "a measured one from the Crystallography Open Database"}, "ground_state": {"method": "r²SCAN+rVV10", "program": "dft", "energy_above_hull_meV_per_atom": 373, "magnetic_order": "none"}, "notes_on_the_results": {"notes": ["Every transition is moved up by 1.39 eV, which makes the least direct gap 6.25 eV, as in HSE06. That is also its band gap.", "The transition across r²SCAN+rVV10's least direct gap, at Γ, is weak: its Kane energy 2|p|²/m is 0.03 eV, as a mean over polarisations (0.09 along a, 0.00 along b and 0.00 along c). The first transition at that point whose mean Kane energy is 1 eV or more lies 1.84 eV higher.", "Direct absorption that is under 1 per μm, but can still matter in a thick piece, begins at the least direct gap of 6.25 eV.", "Some polarisation reaches 1 per μm at 6.54 eV, and at 6.80 eV all of them do, a spread of 0.26 eV. By axis, it is first reached at 6.54 eV along a, 6.80 eV along b and 6.73 eV along c.", "Up to 13 eV, the mean ε₂, smoothed by 0.1 eV, has peaks of 1.8 at 8.1 eV, 5.4 at 9.1 eV, 3.2 at 10.0 eV and 1.7 at 12.0 eV.", "The remaining notes are on the crystal's structure and ground state.", "Its volume ends 6% smaller than in the measured structure from which it began. The calculation leaves out thermal and zero-point expansion.", "Another structure of this formula, a measured one (COD 2233232) in space group Pna2_1, made of separate C₄H₄O₂N₂ molecules whose atoms are bonded differently, lies 225 meV per atom below the crystal."]}, "run_times": {"this_property": ["HSE06 single point with band energies (48 atoms, 18 k-points, bands at 6 k-points): 53 s on 16 vCPUs (Intel Xeon).", "r²SCAN+rVV10 single point with independent-particle optics (48 atoms, 36 k-points, 18-point k-mesh for the optics, 198 bands, k·p interpolation between the k-points): 13 s on 16 vCPUs (AMD EPYC).", "r²SCAN+rVV10 single point with independent-particle optics (48 atoms, 36 k-points, 1 k-point for the optics, 77 empty bands): 28 s on 16 vCPUs (Intel Xeon).", "Together these used 25 vCPU-minutes."]}}